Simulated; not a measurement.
{"formula": "Fe4NiPt4", "space_group": "I4/mmm", "property": "band gap", "method": {"name": "HSE06, without phonons or spin–orbit coupling", "program": "dft", "known_error": "In our tests HSE06 closed several narrow gaps, of up to 0.3 eV, and an optical one of 0.75 eV. A zero can also be false where the real crystal has a lower symmetry."}, "notes": ["The remaining notes are on the crystal's structure and ground state.", "r²SCAN puts the magnetic metals Cr, Fe and Co too low in energy beside many of their compounds, so one that has been made can seem unstable, most of all where that element is among its competing phases.", "r²SCAN can give a metal moments that are too large, or that the real one lacks, and can choose the wrong order."], "values": {"band_gap_eV": 0.0}, "structure": {"cell": {"a": 8.205, "c": 3.642}, "sites": [["Fe", "8i", 0.3325, 0, 0], ["Ni", "2a", 0, 0, 0], ["Pt", "8h", 0.3359, 0.3359, 0]], "relaxed_in": "r²SCAN", "starting_structure": "a calculated one from the Alexandria database"}, "ground_state": {"method": "r²SCAN", "program": "dft", "energy_above_hull_meV_per_atom": 88, "band_gap_eV": 0.0, "band_gap_with_spin_orbit_eV": 0.0, "magnetic_order": "ferromagnetic"}, "notes_on_the_results": {"notes": ["Neither spin has a gap at the Fermi level in HSE06."]}, "run_times": {"this_property": ["HSE06 single point with band energies (9 atoms, 192 k-points, bands at 8 k-points, spin-polarised): 88 s on 16 vCPUs (AMD EPYC).", "HSE06 single point (9 atoms, 192 k-points, spin-polarised): 53 s on 16 vCPUs (AMD EPYC).", "Together these used 38 vCPU-minutes."]}}